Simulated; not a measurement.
{"formula": "K2ThSb2O6", "space_group": "P-3m1", "property": "spin–orbit splittings at the band edges", "method": {"name": "r²SCAN with spin–orbit coupling", "program": "dft", "known_error": "In our tests on 11 semiconductors with no atom heavier than tellurium, r²SCAN's split-off energies were typically 5% under the measured ones (in Carrier and Wei, arXiv:cond-mat/0403409), while its gaps are usually too narrow, and its spin splittings have had only one test against measurement (Sakano et al., arXiv:1205.3005)."}, "notes": ["The bands, and so the gap, were made self-consistent with spin–orbit coupling, with no atom moved.", "The crystal has an inversion, which with time reversal keeps every level twofold, so no band's spins are split.", "The remaining notes are on the crystal's structure and ground state.", "The gap in r²SCAN+rVV10 is typically 20 to 30% too narrow, by our tests."], "structure": {"cell": {"a": 6.148, "c": 7.07}, "sites": [["K", "2d", "1/3", "2/3", 0.1547], ["Th", "1a", 0, 0, 0], ["Sb", "2d", "1/3", "2/3", 0.6755], ["O", "6i", 0.179, 0.821, 0.8202]], "relaxed_in": "r²SCAN+rVV10", "starting_structure": "a calculated one from the Alexandria database"}, "values": {"r²SCAN_gap_without_the_coupling_eV": 3.7, "r²SCAN_gap_with_the_coupling_eV": 3.66, "valence_top_at": "L", "conduction_bottom_at": "K", "valence_spin_splitting_meV": 0, "valence_spin_splitting_coefficient_α_eV_Å": 0, "conduction_spin_splitting_meV": 0, "conduction_spin_splitting_coefficient_α_eV_Å": 0}, "ground_state": {"method": "r²SCAN+rVV10", "program": "dft", "energy_above_hull_meV_per_atom": 85, "magnetic_order": "none"}, "notes_on_the_results": {"notes": ["Without the coupling, neither edge is a threefold level that lies clear of the other bands, so no split-off energy is given.", "The remaining notes are on the crystal's structure and ground state.", "The crystal's relaxation began in space group C2/m with 11 atoms in the primitive cell, and ended within 0.03 Å of the higher symmetry of space group P-3m1."]}, "run_times": {"this_property": ["r²SCAN single point, 2 runs (11 atoms): 12 s (48 k-points) and 22 s (180 k-points) on 4 vCPUs (Intel Xeon).", "r²SCAN single point with band energies (11 atoms, 48 k-points, bands at 91 k-points): 11 s on 16 vCPUs (Intel Xeon).", "r²SCAN single point with band energies, 2 runs (11 atoms, 48 k-points): 11 s (bands at 10 k-points) and 20 s (bands at 69 k-points) on 4 vCPUs (Intel Xeon).", "r²SCAN+SOC single point with band energies (11 atoms, 48 k-points, with a search for the band edges over many further k-points): 21 s on 16 vCPUs (Intel Xeon).", "Together these used 13 vCPU-minutes."]}}